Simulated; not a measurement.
{"series": "A molecule breaks one of a surface atom's bonds (the proton's relay: none; the surface: Si(100)-(2×1), with one Cl on each dimer atom; the site: 1; the bond: to *Si (a back bond); the atom's end groups: Cl; the atom's bonds to the solid: 3; the strain, in %: -2)", "what_changes": "the etchant", "about": "These values are gathered from the members' own records, and the series may have further members that aren't given here. A pair of members is compared in the methods that have both. The methods disagree on it if two put it in opposite orders, each by more than any stated margin, and it's otherwise too close to tell if one is within that margin. Signs are counted likewise. A percentage is null where the mean size is within the margin. Agreement between methods doesn't show that they're right.", "quantities": [{"quantity": "the adsorption energy, in eV", "methods_and_checks": ["Plane-wave PAW DFT on slabs in VASP 6.6.1, with no zero-point terms. A learned potential proposed the structures, r²SCAN+rVV10 converged them, and any other method is a single point on those. Where 17 saddles from the same search were set against experiments, mostly for small molecules on silicon and metals, r²SCAN+rVV10's energy from the gas was off by 0.38 eV on average (70% of their mean size), and too low in 16. Against seven measured activation energies of eliminations from silanes, halodisilanes and germanes in the gas, r²SCAN+rVV10 with zero-point terms was off by 0.18 eV on average (8%), and missed our mark on the changes between like reactions (0.28 eV off, or about 100% of their mean size). On those molecules ωB97M-V (7%) and CCSD(T) (5%) met our marks. The highest step of one atom's removal didn't predict the measured activation energies of eight whole etches of Si and SiO₂, and missed our mark. Three of those, all by halogens or their atoms, had a stage for which no path to a stable product was found, and the other five were off by 0.8 eV on average (about 80%). These checks, and any counts of repeated searches, are from calculations in our DFT code, another code. The quickest 26 of 28 steps that were searched afresh in both codes had the same sort of outcome, though in one a search found only a part of the path. Their r²SCAN+rVV10 barriers and other energies differed by a mean 0.018 eV (under 2%), and by at most 0.05 eV but for two reaction energies (0.13 and 0.28 eV), whose searches probably found different products. The other 2 weren't compared. RPBE has no dispersion term, so can put a state that dispersion binds, as it does a large adsorbed molecule, far too high. The methods' agreement is therefore also counted without it."], "members": [{"member": "Cl₂", "note": "Its own record lists a doubt. A search for the etchant's first reaction there has a record of its own.", "r²SCAN+rVV10": -0.19, "HSE06-D3(BJ)": -0.19, "rev-vdW-DF2": -0.17, "RPBE": 0.1}, {"member": "HCl", "note": "Its own record lists a doubt.", "r²SCAN+rVV10": -0.17, "HSE06-D3(BJ)": -0.16, "rev-vdW-DF2": -0.15, "RPBE": 0.06}], "agreement": {"margin": 0.03, "all methods but RPBE": {"on_each_member's_sign": {"agree": 2, "disagree": 0}, "on_each_pair's_order": {"agree": 0, "disagree": 0, "too_close_to_tell": 1}}, "all methods": {"on_each_member's_sign": {"agree": 0, "disagree": 2}, "on_each_pair's_order": {"agree": 0, "disagree": 0, "too_close_to_tell": 1}}, "HSE06-D3(BJ) against r²SCAN+rVV10": {"on_each_member's_sign": {"agree": 2, "disagree": 0}, "on_each_pair's_order": {"agree": 0, "disagree": 0, "too_close_to_tell": 1}, "mean_difference": 0.005, "mean_absolute_difference_as_percent_of_the_mean_size": 2.8, "mean_absolute_difference_in_changes_between_members_as_percent_of_their_mean_size": null}, "rev-vdW-DF2 against r²SCAN+rVV10": {"on_each_member's_sign": {"agree": 2, "disagree": 0}, "on_each_pair's_order": {"agree": 0, "disagree": 0, "too_close_to_tell": 1}, "mean_difference": 0.02, "mean_absolute_difference_as_percent_of_the_mean_size": 11.1, "mean_absolute_difference_in_changes_between_members_as_percent_of_their_mean_size": null}, "RPBE against r²SCAN+rVV10": {"on_each_member's_sign": {"agree": 0, "disagree": 2}, "on_each_pair's_order": {"agree": 0, "disagree": 0, "too_close_to_tell": 1}, "mean_difference": 0.26, "mean_absolute_difference_as_percent_of_the_mean_size": 144.4, "mean_absolute_difference_in_changes_between_members_as_percent_of_their_mean_size": null}}}, {"quantity": "the reaction energy, in eV", "methods_and_checks": ["Plane-wave PAW DFT on slabs in VASP 6.6.1, with no zero-point terms. A learned potential proposed the structures, r²SCAN+rVV10 converged them, and any other method is a single point on those. Where 17 saddles from the same search were set against experiments, mostly for small molecules on silicon and metals, r²SCAN+rVV10's energy from the gas was off by 0.38 eV on average (70% of their mean size), and too low in 16. Against seven measured activation energies of eliminations from silanes, halodisilanes and germanes in the gas, r²SCAN+rVV10 with zero-point terms was off by 0.18 eV on average (8%), and missed our mark on the changes between like reactions (0.28 eV off, or about 100% of their mean size). On those molecules ωB97M-V (7%) and CCSD(T) (5%) met our marks. The highest step of one atom's removal didn't predict the measured activation energies of eight whole etches of Si and SiO₂, and missed our mark. Three of those, all by halogens or their atoms, had a stage for which no path to a stable product was found, and the other five were off by 0.8 eV on average (about 80%). These checks, and any counts of repeated searches, are from calculations in our DFT code, another code. The quickest 26 of 28 steps that were searched afresh in both codes had the same sort of outcome, though in one a search found only a part of the path. Their r²SCAN+rVV10 barriers and other energies differed by a mean 0.018 eV (under 2%), and by at most 0.05 eV but for two reaction energies (0.13 and 0.28 eV), whose searches probably found different products. The other 2 weren't compared. RPBE has no dispersion term, so can put a state that dispersion binds, as it does a large adsorbed molecule, far too high. The methods' agreement is therefore also counted without it."], "members": [{"member": "Cl₂", "note": "Its own record lists a doubt. A search for the etchant's first reaction there has a record of its own.", "r²SCAN+rVV10": -1.33, "HSE06-D3(BJ)": -1.21, "rev-vdW-DF2": -1.27, "RPBE": 0.21}, {"member": "HCl", "note": "Its own record lists a doubt.", "r²SCAN+rVV10": 0.27, "HSE06-D3(BJ)": 0.35, "rev-vdW-DF2": 0.27, "RPBE": 1.13}], "agreement": {"margin": 0.03, "all methods but RPBE": {"on_each_member's_sign": {"agree": 2, "disagree": 0}, "on_each_pair's_order": {"agree": 1, "disagree": 0}}, "all methods": {"on_each_member's_sign": {"agree": 1, "disagree": 1}, "on_each_pair's_order": {"agree": 1, "disagree": 0}}, "HSE06-D3(BJ) against r²SCAN+rVV10": {"on_each_member's_sign": {"agree": 2, "disagree": 0}, "on_each_pair's_order": {"agree": 1, "disagree": 0}, "mean_difference": 0.1, "mean_absolute_difference_as_percent_of_the_mean_size": 12.5, "mean_absolute_difference_in_changes_between_members_as_percent_of_their_mean_size": 2.5}, "rev-vdW-DF2 against r²SCAN+rVV10": {"on_each_member's_sign": {"agree": 2, "disagree": 0}, "on_each_pair's_order": {"agree": 1, "disagree": 0}, "mean_difference": 0.03, "mean_absolute_difference_as_percent_of_the_mean_size": 3.8, "mean_absolute_difference_in_changes_between_members_as_percent_of_their_mean_size": 3.8}, "RPBE against r²SCAN+rVV10": {"on_each_member's_sign": {"agree": 1, "disagree": 1}, "on_each_pair's_order": {"agree": 1, "disagree": 0}, "mean_difference": 1.2, "mean_absolute_difference_as_percent_of_the_mean_size": 150.0, "mean_absolute_difference_in_changes_between_members_as_percent_of_their_mean_size": 42.5}}}]}